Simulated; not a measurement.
{"formula": "LiAcI4", "space_group": "C2/m", "property": "band gap", "method": {"name": "HSE06, without phonons or spin–orbit coupling, but for the values that name the coupling", "program": "dft", "known_error": "In our tests on 150 semiconductors to which it gave 1 to 4 eV, HSE06 missed the measured gap by 0.3 eV on average, and was up to about 1 eV too narrow in ionic ones."}, "notes": ["The change that spin–orbit coupling makes to the gap is from HSE06 made self-consistent with it.", "In our tests on 16 gaps under 4 eV, HSE06 with the coupling was 0.2 eV narrower than measured on average, and it can be 1 eV narrower in an ionic crystal.", "Coordinates of k are in the reciprocal axes of the conventional cell."], "structure": {"cell": {"a": 15.978, "b": 4.658, "c": 7.694, "beta": 118.49}, "sites": [["Li", "2a", 0, 0, 0], ["Ac", "2d", 0, 0.5, 0.5], ["I", "4i", 0.132, 0, 0.4502], ["I", "4i", 0.3778, 0, 0.0269]], "relaxed_in": "r²SCAN+rVV10", "starting_structure": "a calculated one from the Alexandria database"}, "values": {"band_gap_eV": 3.31, "gap_type": "indirect", "valence_top_at": "Γ", "conduction_bottom_at": "zone-boundary point k = (1, 0, 0)", "least_direct_gap_eV": 3.49, "least_direct_gap_at": "Γ", "band_gap_with_spin_orbit_eV": 3.09, "least_direct_gap_with_spin_orbit_eV": 3.27}, "ground_state": {"method": "r²SCAN+rVV10", "program": "dft", "energy_above_hull_meV_per_atom": 101, "band_gap_eV": 2.8, "band_gap_with_spin_orbit_eV": 2.61, "magnetic_order": "none"}, "run_times": {"this_property": ["HSE06 single point with band energies (6 atoms, 45 k-points, bands at 7 k-points): 34 s on 16 vCPUs (Intel Xeon).", "HSE06 single point (6 atoms, 16 k-points): 9 s on 16 vCPUs (Intel Xeon).", "HSE06+SOC single point (6 atoms, 16 k-points): 80 s on 32 vCPUs (Intel Xeon).", "Together these used 54 vCPU-minutes."]}}